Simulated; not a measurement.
{"formula": "CsMgScS3", "space_group": "Cmcm", "property": "orbital make-up of the electronic states", "method": {"name": "r²SCAN+rVV10, with Löwdin's projections of the states", "program": "our DFT code", "known_error": "In our tests on 61 crystals, our DFT code and VASP agreed within 0.05 eV on a centre and 1 point on a share nine times in ten, but another choice of orbitals often changes a share by 10 to 60% of itself, and typically moves a centre by 0.1 eV, or by 0.3 for an early metal's d and 0.7 for a metal's p."}, "notes": ["Our DFT code projects the states on free atoms' orbitals, made orthogonal by Löwdin's method, and our own script averages over energy, so counts and shares are approximate.", "A shell's centre is the mean energy of the middle 80% of its filled states, over all its element's atoms, and its marks are the means around their 10% and 90% points. Its count includes its share of the bonds, so a formally empty shell has one too.", "Energies are from the valence-band top, and states are counted down to −17 eV. A shell may have gaps between its marks, so its centre is a mean and needn't be a level. Weight in a distant band can pull a mark far out, and the centre too.", "The shares of the highest filled and the lowest empty state are means over any states that are degenerate with them. Those within 0.3 eV can differ, since a flatter band nearby can outweigh that state.", "The rest of the states lies in shells that aren't named, such as most elements' outer s, or in no orbital, as between the atoms. Most metals' empty p shells aren't projected on, so their neighbours' counts and shares take in part of that weight.", "The empty d shell of Cs isn't projected on, so the other atoms' shares take in part of that weight.", "The d shell of Sc is wide enough to take in part of the neighbours' states, so its weight in the filled states can be too high.", "These states are calculated without spin–orbit coupling, which would split Cs 5p.", "The remaining notes are on the crystal's structure and ground state.", "The gap in r²SCAN+rVV10 is typically 20 to 30% too narrow, by our tests."], "values": {"filled_shells": {"Cs 5p": {"electrons_per_atom": 6.0, "centre_eV": -7.49, "lower_mark_eV": -8.0, "upper_mark_eV": -7.2}, "Sc 3d": {"electrons_per_atom": 1.6, "centre_eV": null, "lower_mark_eV": null, "upper_mark_eV": -0.9}, "S 3p": {"electrons_per_atom": 5.1, "centre_eV": -1.6, "lower_mark_eV": -3.1, "upper_mark_eV": -0.4}}, "shares_within_0.3_eV_of_the_valence_band_top_percent": {"S 3p": 95, "Sc 3d": 1, "the rest": 4}, "shares_within_0.3_eV_of_the_conduction_band_bottom_percent": {"Sc 3d": 89, "S 3p": 3, "the rest": 8}, "shares_of_the_highest_filled_state_percent": {"S 3p": 98, "the rest": 2}, "shares_of_the_lowest_empty_state_percent": {"Sc 3d": 93, "the rest": 7}}, "structure": {"cell": {"a": 3.925, "b": 15.316, "c": 10.292}, "sites": [["Cs", "4c", 0, 0.2621, 0.25], ["Mg", "4c", 0, 0.5401, 0.25], ["Sc", "4a", 0, 0, 0], ["S", "4c", 0, 0.95, 0.25], ["S", "8f", 0, 0.3893, 0.5446]], "relaxed_in": "r²SCAN+rVV10", "starting_structure": "a calculated one, made by putting other elements into a structure from the Materials Project or the Crystallography Open Database and relaxing it with the learned potential PET-OMat"}, "ground_state": {"method": "r²SCAN+rVV10", "program": "our DFT code", "energy_above_hull_meV_per_atom": 38, "magnetic_order": "none"}, "notes_on_the_results": {"notes": ["Part of Sc 3d lies far down, among the s bands, which pull its lower mark down to −8.4 eV, and can pull its centre too, which comes out at −2.18 eV, so neither is given as a value.", "The highest energy at which Cs 5p holds most of the states is −7.02 eV, and the next band begins 3.05 eV above that."]}, "run_times": {"this_property": ["Our DFT code, r²SCAN+rVV10 single point with density of states (12 atoms, 147 k-points, 1,350-point k-mesh for the density of states): 46 s on 16 vCPUs (Intel Xeon)."]}}